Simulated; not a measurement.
{"series": "Ions by the loss of O from WO(OH)ₙ, in the gas", "what_changes": "the number of OH ligands, n", "about": "These values are gathered from the members' own records, and the series may have further members that aren't given here. A pair of members is compared in the methods that have both. The methods disagree on it if two put it in opposite orders, each by more than any stated margin, and it's otherwise too close to tell if one is within that margin. Signs are counted likewise. A percentage is null where the mean size is within the margin. Agreement between methods doesn't show that they're right.", "quantities": [{"quantity": "the threshold at 0 K of dissociative attachment, with the electron on what is lost, in eV", "methods_and_checks": ["A threshold is the least energy that an electron has to bring for the parts at rest, with no barrier or resonance calculated, and a negative one means that the step gives out energy. Single points in PySCF, in a triple-zeta basis with diffuse functions (quadruple zeta for CCSD(T)), on ωB97X-D3(BJ) structures, with a shared spin–orbit shift and, unless the value is vertical, zero-point energy. A member may never have been made. Each ion has the lowest form that any start reached. Other isomers weren't searched for, and may lie lower. Thresholds of attachment aren't checked against measurements."], "members": [{"member": "e⁻ + WO → W + O⁻", "note": "The methods disagree on the spin of WO: the singlet is lower in r²SCAN-D4, by up to 0.03 eV. The relaxed WO is taken as the triplet in every method. CCSD(T) is unsure, since its triples move it by 0.64 eV for this value. Its own record has more doubts.", "ωB97M-V": 5.84, "PBE0-D3(BJ)": 5.44, "r²SCAN-D4": 5.44, "B2GP-PLYP-D3(BJ)": 6.26, "CCSD(T)": 6.01}, {"member": "e⁻ + WO(OH) → W(OH) + O⁻", "note": "The methods disagree on the spin of W(OH): the sextet is lower in PBE0-D3(BJ) and r²SCAN-D4, by up to 0.45 eV. The relaxed W(OH) is taken as the quartet in every method.", "ωB97M-V": 5.96, "PBE0-D3(BJ)": 6.35, "r²SCAN-D4": 6.66, "B2GP-PLYP-D3(BJ)": 6.44, "CCSD(T)": 6.27}, {"member": "e⁻ + WO(OH)2 → W(OH)2 + O⁻", "note": "The methods disagree on the spin of W(OH)2: the singlet is lower in r²SCAN-D4, by up to 0.12 eV. The relaxed W(OH)2 is taken as the triplet in every method.", "ωB97M-V": 5.89, "PBE0-D3(BJ)": 6.14, "r²SCAN-D4": 6.52, "B2GP-PLYP-D3(BJ)": 6.33, "CCSD(T)": 6.23}], "agreement": {"margin": 0.05, "all methods": {"on_each_member's_sign": {"agree": 3, "disagree": 0}, "on_each_pair's_order": {"agree": 1, "disagree": 0, "too_close_to_tell": 2}}, "PBE0-D3(BJ) against ωB97M-V": {"on_each_member's_sign": {"agree": 3, "disagree": 0}, "on_each_pair's_order": {"agree": 2, "disagree": 0, "too_close_to_tell": 1}, "mean_difference": 0.08, "mean_absolute_difference_as_percent_of_the_mean_size": 5.9, "mean_absolute_difference_in_changes_between_members_as_percent_of_their_mean_size": 658.3}, "r²SCAN-D4 against ωB97M-V": {"on_each_member's_sign": {"agree": 3, "disagree": 0}, "on_each_pair's_order": {"agree": 2, "disagree": 0, "too_close_to_tell": 1}, "mean_difference": 0.31, "mean_absolute_difference_as_percent_of_the_mean_size": 9.8, "mean_absolute_difference_in_changes_between_members_as_percent_of_their_mean_size": 916.7}, "B2GP-PLYP-D3(BJ) against ωB97M-V": {"on_each_member's_sign": {"agree": 3, "disagree": 0}, "on_each_pair's_order": {"agree": 2, "disagree": 0, "too_close_to_tell": 1}, "mean_difference": 0.447, "mean_absolute_difference_as_percent_of_the_mean_size": 7.6, "mean_absolute_difference_in_changes_between_members_as_percent_of_their_mean_size": 50.0}, "CCSD(T) against ωB97M-V": {"on_each_member's_sign": {"agree": 3, "disagree": 0}, "on_each_pair's_order": {"agree": 1, "disagree": 0, "too_close_to_tell": 2}, "mean_difference": 0.273, "mean_absolute_difference_as_percent_of_the_mean_size": 4.6, "mean_absolute_difference_in_changes_between_members_as_percent_of_their_mean_size": 141.7}}}, {"quantity": "the threshold at 0 K of dissociative ionisation, in eV", "methods_and_checks": ["A threshold is the least energy that an electron has to bring for the parts at rest, with no barrier or resonance calculated, and a negative one means that the step gives out energy. Single points in PySCF, in a triple-zeta basis with diffuse functions (quadruple zeta for CCSD(T)), on ωB97X-D3(BJ) structures, with a shared spin–orbit shift and, unless the value is vertical, zero-point energy. A member may never have been made. Each ion has the lowest form that any start reached. Other isomers weren't searched for, and may lie lower. The check that follows covers only the members that are marked as within it. On 16 measured thresholds of dissociative ionisation (of halomethanes, three hydrides and three carbonyls), ωB97M-V is off by a mean of 0.25 eV (2.1%), which passes the limit of 3% that was set beforehand, as do its trends."], "members": [{"member": "e⁻ + WO → W⁺ + O + 2 e⁻", "note": "The methods disagree on the spin of WO: the singlet is lower in r²SCAN-D4, by up to 0.03 eV. The relaxed WO is taken as the triplet in every method. CCSD(T) is unsure, since its triples move it by 0.89 eV for this value. Its own record has more doubts.", "ωB97M-V": 14.89, "PBE0-D3(BJ)": 14.62, "r²SCAN-D4": 14.85, "B2GP-PLYP-D3(BJ)": 15.16, "CCSD(T)": 15.04}, {"member": "e⁻ + WO(OH) → W(OH)⁺ + O + 2 e⁻", "ωB97M-V": 14.93, "PBE0-D3(BJ)": 14.87, "r²SCAN-D4": 15.18, "B2GP-PLYP-D3(BJ)": 15.17, "CCSD(T)": 15.09}, {"member": "e⁻ + WO(OH)2 → W(OH)2⁺ + O + 2 e⁻", "note": "CCSD(T) is unsure, since its triples move it by 0.63 eV for this value.", "ωB97M-V": 14.58, "PBE0-D3(BJ)": 14.32, "r²SCAN-D4": 14.61, "B2GP-PLYP-D3(BJ)": 14.72, "CCSD(T)": 14.61}], "agreement": {"margin": 0.05, "all methods": {"on_each_member's_sign": {"agree": 3, "disagree": 0}, "on_each_pair's_order": {"agree": 2, "disagree": 0, "too_close_to_tell": 1}}, "PBE0-D3(BJ) against ωB97M-V": {"on_each_member's_sign": {"agree": 3, "disagree": 0}, "on_each_pair's_order": {"agree": 2, "disagree": 0, "too_close_to_tell": 1}, "mean_difference": -0.197, "mean_absolute_difference_as_percent_of_the_mean_size": 1.3, "mean_absolute_difference_in_changes_between_members_as_percent_of_their_mean_size": 60.0}, "r²SCAN-D4 against ωB97M-V": {"on_each_member's_sign": {"agree": 3, "disagree": 0}, "on_each_pair's_order": {"agree": 2, "disagree": 0, "too_close_to_tell": 1}, "mean_difference": 0.08, "mean_absolute_difference_as_percent_of_the_mean_size": 0.7, "mean_absolute_difference_in_changes_between_members_as_percent_of_their_mean_size": 82.9}, "B2GP-PLYP-D3(BJ) against ωB97M-V": {"on_each_member's_sign": {"agree": 3, "disagree": 0}, "on_each_pair's_order": {"agree": 2, "disagree": 0, "too_close_to_tell": 1}, "mean_difference": 0.217, "mean_absolute_difference_as_percent_of_the_mean_size": 1.5, "mean_absolute_difference_in_changes_between_members_as_percent_of_their_mean_size": 37.1}, "CCSD(T) against ωB97M-V": {"on_each_member's_sign": {"agree": 3, "disagree": 0}, "on_each_pair's_order": {"agree": 2, "disagree": 0, "too_close_to_tell": 1}, "mean_difference": 0.113, "mean_absolute_difference_as_percent_of_the_mean_size": 0.8, "mean_absolute_difference_in_changes_between_members_as_percent_of_their_mean_size": 37.1}}}, {"quantity": "the threshold at 0 K of dissociative attachment, with the electron on what remains, in eV", "methods_and_checks": ["A threshold is the least energy that an electron has to bring for the parts at rest, with no barrier or resonance calculated, and a negative one means that the step gives out energy. Single points in PySCF, in a triple-zeta basis with diffuse functions (quadruple zeta for CCSD(T)), on ωB97X-D3(BJ) structures, with a shared spin–orbit shift and, unless the value is vertical, zero-point energy. A member may never have been made. Each ion has the lowest form that any start reached. Other isomers weren't searched for, and may lie lower. Thresholds of attachment aren't checked against measurements."], "members": [{"member": "e⁻ + WO → W⁻ + O", "note": "The methods disagree on the spin of WO: the singlet is lower in r²SCAN-D4, by up to 0.03 eV. The relaxed WO is taken as the triplet in every method. The spin–orbit shift, which is only rough for a transition metal's ions, is 0.15 eV for this value.", "ωB97M-V": 6.25, "PBE0-D3(BJ)": 6.05, "r²SCAN-D4": 6.23, "B2GP-PLYP-D3(BJ)": 6.62, "CCSD(T)": 6.31}, {"member": "e⁻ + WO(OH) → W(OH)⁻ + O", "ωB97M-V": 6.6, "PBE0-D3(BJ)": 6.79, "r²SCAN-D4": 7.13, "B2GP-PLYP-D3(BJ)": 7.03, "CCSD(T)": 6.74}, {"member": "e⁻ + WO(OH)2 → W(OH)2⁻ + O", "ωB97M-V": 6.99, "PBE0-D3(BJ)": 7.02, "r²SCAN-D4": 7.48, "B2GP-PLYP-D3(BJ)": 7.36, "CCSD(T)": 7.1}], "agreement": {"margin": 0.05, "all methods": {"on_each_member's_sign": {"agree": 3, "disagree": 0}, "on_each_pair's_order": {"agree": 3, "disagree": 0}}, "PBE0-D3(BJ) against ωB97M-V": {"on_each_member's_sign": {"agree": 3, "disagree": 0}, "on_each_pair's_order": {"agree": 3, "disagree": 0}, "mean_difference": 0.00667, "mean_absolute_difference_as_percent_of_the_mean_size": 2.1, "mean_absolute_difference_in_changes_between_members_as_percent_of_their_mean_size": 52.7}, "r²SCAN-D4 against ωB97M-V": {"on_each_member's_sign": {"agree": 3, "disagree": 0}, "on_each_pair's_order": {"agree": 3, "disagree": 0}, "mean_difference": 0.333, "mean_absolute_difference_as_percent_of_the_mean_size": 5.2, "mean_absolute_difference_in_changes_between_members_as_percent_of_their_mean_size": 74.3}, "B2GP-PLYP-D3(BJ) against ωB97M-V": {"on_each_member's_sign": {"agree": 3, "disagree": 0}, "on_each_pair's_order": {"agree": 3, "disagree": 0}, "mean_difference": 0.39, "mean_absolute_difference_as_percent_of_the_mean_size": 5.9, "mean_absolute_difference_in_changes_between_members_as_percent_of_their_mean_size": 8.1}, "CCSD(T) against ωB97M-V": {"on_each_member's_sign": {"agree": 3, "disagree": 0}, "on_each_pair's_order": {"agree": 3, "disagree": 0}, "mean_difference": 0.103, "mean_absolute_difference_as_percent_of_the_mean_size": 1.6, "mean_absolute_difference_in_changes_between_members_as_percent_of_their_mean_size": 10.8}}}]}